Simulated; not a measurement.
{"formula": "AcBiOSe2", "space_group": "P4/nmm", "property": "relaxed structure and formation energy", "method": {"name": "r²SCAN+rVV10", "program": "dft", "known_error": "On compounds with a large volume per atom in our tests, it missed measured formation enthalpies by 0.06 eV per atom and volumes by 1.7% on average."}, "notes": ["A learned potential took the relaxation's first steps, and DFT finished it. No distortion of lower symmetry was looked for, except any that an order of spins or orbitals brings, so the crystal may be unstable against one.", "The values with spin–orbit coupling rest on a further run, with no atom moved. All the others leave it out. In our tests on four compounds of Pb, formation energies lay 0.12 eV per atom below measured enthalpies on average without the coupling, and 0.03 below with it.", "The hull is built from a list of measured and predicted phases of these elements, in the same method. Most of those were relaxed by a learned potential and then loosely by DFT, which in a few left the potential's cell as it was.", "Without spin–orbit coupling, which lowers free atoms of Tl, Pb, Bi and Po, the cohesive energy is too high.", "A label such as Se1 counts that element's sites, in the structure's order.", "Our list of phases has no other structure of this formula, so none was compared.", "Actinium has no stable isotope, so this crystal is radioactive.", "Its two gaps alone don't show whether spin–orbit coupling has inverted the bands.", "Without spin–orbit coupling, the gap in r²SCAN+rVV10 of a compound of Pb, Bi or Po can be far wider than the real one, as it is in PbTe and Bi₂Te₃.", "With spin–orbit coupling a gap in r²SCAN+rVV10 is usually too narrow, unless the bands are inverted, so it needn't be nearer the real one than the gap without."], "structure": {"origin_choice": 2, "cell": {"a": 4.199, "c": 14.741}, "sites": [["Bi", "2c", 0.25, 0.25, 0.3719], ["Ac", "2c", 0.25, 0.25, 0.912], ["O", "2a", 0.75, 0.25, 0], ["Se", "2c", 0.25, 0.25, 0.1942], ["Se", "2c", 0.25, 0.25, 0.6032]], "relaxed_in": "r²SCAN+rVV10", "before_relaxation": {"source": "a calculated one from the Alexandria database", "space_group": "P4/nmm", "origin_choice": 2, "cell": {"a": 4.227, "c": 15.037}, "sites": [["Bi", "2c", 0.25, 0.25, 0.3708], ["Ac", "2c", 0.25, 0.25, 0.9136], ["O", "2a", 0.75, 0.25, 0], ["Se", "2c", 0.25, 0.25, 0.1937], ["Se", "2c", 0.25, 0.25, 0.5994]]}}, "values": {"formation_energy_eV_per_atom": -1.931, "energy_above_hull_meV_per_atom": 0, "cohesive_energy_eV_per_atom": 4.86, "band_gap_eV": 0.81, "gap_is_direct": false, "least_direct_gap_eV": 0.88, "density_g_per_cm3": 7.79, "volume_Å3_per_atom": 26.0, "magnetic_order": "none", "formation_energy_with_spin_orbit_eV_per_atom": -1.883, "band_gap_with_spin_orbit_eV": 0.26, "least_direct_gap_with_spin_orbit_eV": 0.37, "dimensions_of_bonding": 3, "is_polar": false, "nearest_neighbours_Å": {"Ac–O": 2.47, "Bi–Se": 2.62}, "neighbours": {"Bi": "6 Se (1 at 2.62, 4 at 2.99 and 1 at 3.41 Å)", "Ac": "4 O at 2.47 Å and 4 Se at 3.36 Å [1 more Se at 4.16 Å]", "O": "4 Ac at 2.47 Å", "Se1": "1 Bi at 2.62 Å and 4 Ac at 3.36 Å", "Se2": "5 Bi (4 at 2.99 and 1 at 3.41 Å)"}, "shortest_distances_of_other_pairs_Å": {"Ac–Ac": 3.94}, "lowest_mixture_of_other_formulas": [{"formula": "Bi2Se3", "space_group": "R-3m", "share_of_atoms": 0.5, "formation_energy_eV_per_atom": -0.439, "structure_is_from": "the Materials Project"}, {"formula": "Ac2O2Se", "space_group": "I4/mmm", "share_of_atoms": 0.5, "formation_energy_eV_per_atom": -3.406, "structure_is_from": "our own calculations"}], "energy_above_that_mixture_meV_per_atom": -9}, "notes_on_the_results": {"notes": ["Through its 6 Se, Bi shares edges with 8 Bi, and corners with 4 Bi (Bi–Se–Bi 166°) and 4 Ac. Through its 4 O and 4 Se, Ac shares faces with 4 Ac, edges with 4 Ac, and corners with 4 Bi and 4 Ac.", "The strongest bonds, judged by their lengths, form a three-dimensional network, which would be layers without the Bi–Se bonds of 3.41 Å or more.", "The formation energy is relative to rhombohedral Bi, fcc Ac, O₂ molecules and trigonal Se.", "The relaxed crystal is itself among the listed phases, one from Alexandria.", "No moments survive from a start with parallel spins.", "The band gap is indirect, from Γ to a point near k = (0.47, 0, 0). The least direct gap lies at a point near k = (0.47, 0, 0). Here k is in the reciprocal axes of the conventional cell."]}, "run_times": {"relaxation_and_ground_state": ["The learned potential PET-MAD, first guess at the structure, which DFT may not use (10 atoms): 16 s on 4 vCPUs (AMD EPYC).", "r²SCAN+rVV10 single point, 3 runs (10 atoms): from 31 s (50 k-points) to 65 s (256 k-points) on 4 vCPUs (Intel Xeon), summing to 2.5 min.", "r²SCAN+rVV10 relaxation (10 atoms, 72 k-points, 12 steps): 5.6 min on 4 vCPUs (Intel Xeon).", "r²SCAN+rVV10 relaxation (10 atoms, 243 k-points, 2 steps): 24 s on 16 vCPUs (Intel Xeon).", "r²SCAN+rVV10 single point with band energies (10 atoms, 128 k-points, bands at 79 k-points): 16 s on 16 vCPUs (Intel Xeon).", "r²SCAN+rVV10 single point with band energies, 2 runs (10 atoms, 128 k-points): 34 s (bands at 16 k-points) and 46 s (bands at 21 k-points) on 4 vCPUs (Intel Xeon).", "r²SCAN+rVV10+SOC single point with band energies, 2 runs (10 atoms, 50 k-points): 69 s (bands at 9 k-points) and 5.7 min (with a search for the band edges over many further k-points) on 16 vCPUs (Intel Xeon).", "Together these used 2.7 vCPU-hours."]}}